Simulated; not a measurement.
{"series": "Loss of NMe2 from B(NMe2)2Z as a radical, in the gas", "what_changes": "the ligand Z, which stays", "about": "These values are gathered from the members' own records, and the series may have further members that aren't given here. A pair of members is compared in the methods that have both. The methods disagree on it if two put it in opposite orders, each by more than any stated margin, and it's otherwise too close to tell if one is within that margin. Signs are counted likewise. A percentage is null where the mean size is within the margin. Agreement between methods doesn't show that they're right.", "quantities": [{"quantity": "the reaction's enthalpy at 298 K, in kJ/mol", "methods_and_checks": ["Single points, in Gaussian bases, on PBE0-D3(BJ) structures, with shared vibrational and spin–orbit terms. CCSD(T) is in a triple-zeta basis, with MP2's correction to quadruple zeta. A member may never have been made. The check that follows covers only the members that are marked as within it. On 36 measured main-group bond enthalpies (nearly all to H, halogens or alkyls, and none of them to Ga or In), ωB97M-V is off by a mean of 10 kJ/mol (3.1%), and passes the marks that were set beforehand."], "members": [{"member": "BH(NMe2)2 (Z = H)", "ωB97M-V": 475.0, "PBE0-D3(BJ)": 453.2, "r²SCAN-D4": 432.2, "ωB97M(2)": 474.5, "CCSD(T)": 468.7}, {"member": "BMe(NMe2)2 (Z = Me)", "ωB97M-V": 460.0, "PBE0-D3(BJ)": 434.9, "r²SCAN-D4": 414.8, "ωB97M(2)": 460.0, "CCSD(T)": 455.2}, {"member": "BCl(NMe2)2 (Z = Cl)", "ωB97M-V": 472.3, "PBE0-D3(BJ)": 445.9, "r²SCAN-D4": 425.0, "ωB97M(2)": 471.1, "CCSD(T)": 465.0}, {"member": "B(NH2)(NMe2)2 (Z = NH2, amido)", "ωB97M-V": 464.7, "PBE0-D3(BJ)": 437.5, "r²SCAN-D4": 418.3, "ωB97M(2)": 463.0, "CCSD(T)": 458.8}, {"member": "B(NMe2)2(OH) (Z = OH, hydroxo)", "ωB97M-V": 463.3, "PBE0-D3(BJ)": 437.6, "r²SCAN-D4": 418.7, "ωB97M(2)": 462.0, "CCSD(T)": 457.9}, {"member": "B(NMe2)2(OiPr) (Z = OiPr, isopropoxo)", "ωB97M-V": 460.2, "PBE0-D3(BJ)": 432.3, "r²SCAN-D4": 413.8, "ωB97M(2)": 457.2, "CCSD(T)": 453.7}], "agreement": {"margin": 4.0, "all methods": {"on_each_member's_sign": {"agree": 6, "disagree": 0}, "on_each_pair's_order": {"agree": 9, "disagree": 0, "too_close_to_tell": 6}}, "PBE0-D3(BJ) against ωB97M-V": {"on_each_member's_sign": {"agree": 6, "disagree": 0}, "on_each_pair's_order": {"agree": 9, "disagree": 0, "too_close_to_tell": 6}, "mean_difference": -25.7, "mean_absolute_difference_as_percent_of_the_mean_size": 5.5, "mean_absolute_difference_in_changes_between_members_as_percent_of_their_mean_size": 33.3}, "r²SCAN-D4 against ωB97M-V": {"on_each_member's_sign": {"agree": 6, "disagree": 0}, "on_each_pair's_order": {"agree": 9, "disagree": 0, "too_close_to_tell": 6}, "mean_difference": -45.4, "mean_absolute_difference_as_percent_of_the_mean_size": 9.8, "mean_absolute_difference_in_changes_between_members_as_percent_of_their_mean_size": 25.8}, "ωB97M(2) against ωB97M-V": {"on_each_member's_sign": {"agree": 6, "disagree": 0}, "on_each_pair's_order": {"agree": 9, "disagree": 0, "too_close_to_tell": 6}, "mean_difference": -1.28, "mean_absolute_difference_as_percent_of_the_mean_size": 0.3, "mean_absolute_difference_in_changes_between_members_as_percent_of_their_mean_size": 16.6}, "CCSD(T) against ωB97M-V": {"on_each_member's_sign": {"agree": 6, "disagree": 0}, "on_each_pair's_order": {"agree": 9, "disagree": 0, "too_close_to_tell": 6}, "mean_difference": -6.03, "mean_absolute_difference_as_percent_of_the_mean_size": 1.3, "mean_absolute_difference_in_changes_between_members_as_percent_of_their_mean_size": 14.4}}}, {"quantity": "the length of the bond that breaks, in Å", "methods_and_checks": ["Relaxed in PBE0-D3(BJ), in the DFT code. On 33 measured gas-phase bond lengths, PBE0-D3(BJ) is off by a mean of 0.009 Å (0.5%), and passes the marks that were set beforehand."], "members": [{"member": "BH(NMe2)2 (Z = H)", "PBE0-D3(BJ)": 1.416}, {"member": "BMe(NMe2)2 (Z = Me)", "PBE0-D3(BJ)": 1.43}, {"member": "BCl(NMe2)2 (Z = Cl)", "PBE0-D3(BJ)": 1.413}, {"member": "B(NH2)(NMe2)2 (Z = NH2, amido)", "PBE0-D3(BJ)": 1.435}, {"member": "B(NMe2)2(OH) (Z = OH, hydroxo)", "PBE0-D3(BJ)": 1.432}, {"member": "B(NMe2)2(OiPr) (Z = OiPr, isopropoxo)", "PBE0-D3(BJ)": 1.433}]}]}